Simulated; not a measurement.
{"formula": "Ba3InRuIrO9", "space_group": "P6_3mc", "property": "band gap", "method": {"name": "HSE06, without phonons or spin–orbit coupling", "program": "dft", "known_error": "In our one test on a magnet of a 4d or 5d metal HSE06's gap was about 2 eV wider than the measured one, and in 44 magnetic insulators of 3d metals it missed by 0.7 eV on average."}, "notes": ["Whether the gap is direct is judged in the zone of the magnetic cell, which is twice as large as the crystal's primitive cell and folds its bands.", "Spin–orbit coupling, which is left out, may change this gap.", "The remaining notes are on the crystal's structure and ground state.", "The magnetic orders were compared without spin–orbit coupling, which is strong on Ru, and can change which is lowest.", "r²SCAN can choose the wrong magnetic order, or give one to a crystal that really has none."], "caution": "Some of these results are doubtful; see the notes after them.", "values": {"band_gap_eV": 1.45, "gap_type": "indirect, but nearly direct", "least_direct_gap_eV": 1.48, "band_gap_with_spin_orbit_eV": null}, "structure": {"cell": {"a": 5.83, "c": 14.35}, "sites": [["Ba", "2a", 0, 0, 0], ["Ba", "2b", "1/3", "2/3", 0.1581], ["Ba", "2b", "1/3", "2/3", 0.8347], ["In", "2a", 0, 0, 0.2486], ["Ru", "2b", "1/3", "2/3", 0.4106], ["Ir", "2b", "1/3", "2/3", 0.5851], ["O", "6c", 0.1737, 0.8263, 0.3353], ["O", "6c", 0.1735, 0.8265, 0.6658], ["O", "6c", 0.4892, 0.5108, 0.4965]], "relaxed_in": "r²SCAN", "starting_structure": "a calculated one from the Materials Project"}, "ground_state": {"method": "r²SCAN", "program": "dft", "energy_above_hull_meV_per_atom": 10, "band_gap_eV": 0.37, "band_gap_with_spin_orbit_eV": 0.31, "magnetic_order": "antiferromagnetic"}, "notes_on_the_results": {"notes": ["HSE06 can hold up moments and open a false gap in a compound of a 4d or 5d metal that is really a metal, as many ruthenates and molybdates are.", "HSE06 with spin–orbit coupling isn't set up here for magnets. The change that the coupling makes in r²SCAN would leave a gap of 1.39 eV, but what it does to this partly filled shell there needn't hold in HSE06.", "The remaining notes are on the crystal's structure and ground state.", "The ground state's band edges weren't searched for again with spin–orbit coupling, so its gap with that may be too wide."]}, "run_times": {"this_property": ["HSE06 single point with band energies (60 atoms, 8 k-points, bands at 4 k-points, spin-polarised): 3.1 min on 32 vCPUs (AMD EPYC)."]}}